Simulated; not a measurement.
{"formula": "SrRu2Ge2B", "space_group": "P4/mmm", "property": "optical response and colour of a metal", "method": {"name": "r²SCAN", "program": "dft", "known_error": "In our tests on 21 metals, its reflectance near 633 nm missed the measured one by 4 percentage points in the median, but by 19 to 28 in copper, TiN and AuAl₂, and in an earlier test by 38 in VN."}, "notes": ["The spectrum is that of independent particles, without local fields or spin–orbit coupling. The free electrons' damping isn't calculated, but taken as 0.1 eV. The transitions between bands are smeared by 0.1 eV, and their lifetimes, which would smooth peaks and dips, are left out.", "A reflectance is a flat surface's at normal incidence, and the colour is that of its mirror reflection in daylight. They and ε are means over polarisations. The film is free-standing and has that mean ε, and the sunlight is AM1.5G. The sphere is far smaller than the wavelength, and a value for a range is a mean over photon energy. The dip is the lowest clear local minimum from 390 to 750 nm, and its place is only rough.", "The lowest plasmon is taken as the first energy at which ε₁ rises through zero with an ε₂ under 2, or under 5 if that zero is sharp. The strongest peak of energy loss can lie far higher. Over 8 eV ε₁ often grazes zero, so the plasmon can be many eV wide, and another zero could have counted. Its energy hasn't been tested against measurement."], "values": {"unscreened_plasma_energy_of_free_electrons_eV": 3.69, "least_unscreened_plasma_energy_over_polarisations_eV": 3.61, "polarisation_of_plasmon_and_onset": "none, as they are those of the mean ε", "lowest_plasmon_eV": 16.39, "interband_onset_eV": null, "reflectance_percent": {"450 nm": 41, "550 nm": 38, "633 nm": 44, "650 nm": 45}, "permittivity_at_633_nm": {"ε1": 3.3, "ε2": 14}, "dip_in_reflectance": {"wavelength_nm": 530, "reflectance_percent": 37}, "interband_ε2": {"0.5 eV": 2.9, "0.75 eV": 12, "1 eV": 13, "1.25 eV": 30, "1.5 eV": 21, "2 eV": 13, "3 eV": 13, "5 eV": 11}, "colour_CIELAB": {"L*": 69, "a*": 6, "b*": -2, "C*": 6}, "sunlight_absorbed_by_an_opaque_piece_percent": 53, "daylight_through_a_10_nm_film_percent": 36, "width_of_hyperbolic_range_eV": 0.0, "absorption_of_a_small_sphere_in_water_um2_per_um3": {"400 to 700 nm": 13, "700 to 1350 nm": 5.4}, "mean_interband_ε2_from_800_to_2500_nm": 17}, "structure": {"cell": {"a": 4.179, "c": 5.68}, "sites": [["Sr", "1a", 0, 0, 0], ["Ru", "2e", 0, 0.5, 0.5], ["Ge", "2h", 0.5, 0.5, 0.2336], ["B", "1b", 0, 0, 0.5]], "relaxed_in": "r²SCAN", "starting_structure": "a calculated one, made by putting other elements into a structure from the Materials Project or the Crystallography Open Database and relaxing it with the learned potential PET-OMat"}, "ground_state": {"method": "r²SCAN", "program": "dft", "energy_above_hull_meV_per_atom": 46, "magnetic_order": "none"}, "notes_on_the_results": {"notes": ["The free electrons' plasma energy is 3.69 eV (3.6 across c and 3.8 along c). The mean ε₁ first rises through zero at 0.67 eV, but with an ε₂ of 14 that is too damped to count as a plasmon. The lowest zero that is sharp, or has little loss, is the plasmon at 16.39 eV.", "Up to 8 eV, the mean ε₂ of the transitions between bands has local peaks of 31 at 1.3 eV and 14 at 3.2 eV. It is already over 1 at 0.3 eV, the lowest energy that is looked at, so no onset is given. A clear window, in which it stays under 1 just above the plasmon, is looked for only where the plasmon lies under 5 eV.", "Between 0.5 and 5 eV, a small sphere of it in water absorbs with its most prominent peak at 2.12 eV, where its cross-section for each volume is 14 μm² per μm³ and ε is 3.5 + 11i for the polarisation that absorbs most. By 5 eV that cross-section has risen further, to 44. The sphere's plasmon needs ε₁ near −3.5 and a small ε₂.", "From 1.30 eV to 1.62 eV, ε₁ is negative for one polarisation and positive for another, and that is the widest of several such stretches. But to count as hyperbolic it has to be larger in size than ε₂ in both, and no such range is 0.05 eV wide. Within that stretch it comes nearest at 1.40 eV, where ε is 5.9 + 26i across c and −5.5 + 24i along c."]}, "run_times": {"this_property": ["r²SCAN single point with independent-particle optics (6 atoms, 576 k-points, 83 bands, k·p interpolation between the k-points): 41 s on 4 vCPUs (AMD EPYC)."]}}